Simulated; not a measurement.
{"formula": "CaYRh2", "space_group": "P4/mmm", "property": "orbital make-up of the electronic states", "method": {"name": "r²SCAN, with Löwdin's projections of the states", "program": "our DFT code", "known_error": "In our tests on 61 crystals, our DFT code and VASP agreed within 0.05 eV on a centre and 1 point on a share nine times in ten, but another choice of orbitals often changes a share by 10 to 60% of itself, and typically moves a centre by 0.1 eV, or by 0.3 for an early metal's d and 0.7 for a metal's p."}, "notes": ["Our DFT code projects the states on free atoms' orbitals, made orthogonal by Löwdin's method, and our own script averages over energy, so counts and shares are approximate.", "A shell's centre is the mean energy of the middle 80% of its filled states, over all its element's atoms, and its marks are the means around their 10% and 90% points. Its count includes its share of the bonds, so a formally empty shell has one too.", "Energies are from the Fermi level, and states are counted down to −12 eV, or −17 for Y 4d. A shell may have gaps between its marks, so its centre is a mean and needn't be a level. Weight in a distant band can pull a mark far out, and the centre too.", "Densities of states are of both spins, and are converged to about 5%, except beside narrow peaks and in dips. Those at the Fermi level are averaged over about 0.1 eV, so beside a steep edge they take in its tail.", "The rest of the states lies in shells that aren't named, such as most elements' outer s, or in no orbital, as between the atoms. Most metals' empty p shells aren't projected on, so their neighbours' counts and shares take in part of that weight.", "The empty d shell of Ca is projected on for the shares, and not for the counts.", "The d shells of Ca and Y are wide enough to take in part of the neighbours' states, so their weight in the filled states and at the Fermi level can be too high."], "caution": "The crystal's structure or ground state is in some doubt; see the notes after the results.", "structure": {"cell": {"a": 3.403, "c": 6.859}, "sites": [["Ca", "1a", 0, 0, 0], ["Y", "1b", 0, 0, 0.5], ["Rh", "2h", 0.5, 0.5, 0.2653]], "relaxed_in": "r²SCAN", "starting_structure": "a calculated one from the Alexandria database"}, "values": {"filled_shells": {"Y 4d": {"electrons_per_atom": 2.0, "centre_eV": -2.33, "lower_mark_eV": -3.3, "upper_mark_eV": -0.7}, "Rh 4d": {"electrons_per_atom": 8.7, "centre_eV": -1.93, "lower_mark_eV": -2.9, "upper_mark_eV": -1.0}}, "states_at_the_fermi_level_per_eV_per_atom": 0.35, "mean_states_per_eV_per_atom_in_ranges_from_the_fermi_level": {"−1.5 to 0 eV": 1.11, "−0.3 to 0 eV": 0.4, "0 to 0.3 eV": 0.4, "0 to 1.5 eV": 0.43}, "shares_at_the_fermi_level_percent": {"Rh 4d": 32, "Y 4d": 25, "Ca 3d": 14, "the rest": 29}, "states_at_the_fermi_level_per_eV_per_atom_of_its_element": {"Ca 3d": 0.2, "Y 4d": 0.35, "Rh 4d": 0.23}}, "ground_state": {"method": "r²SCAN", "program": "our DFT code", "energy_above_hull_meV_per_atom": 18, "magnetic_order": "none"}, "notes_on_the_results": {"notes": ["Within 1.5 eV of the Fermi level the density of states, per eV and atom and averaged over about 0.1 eV, is highest (2.64) at −1.40 eV. Within 1.5 eV of the Fermi level it is lowest (0.26) at +0.60 eV.", "The remaining notes are on the crystal's structure and ground state.", "Learned potentials relaxed some other structures of this formula and put them higher, and DFT didn't calculate them, so one may still be lower."]}, "run_times": {"this_property": ["Our DFT code, r²SCAN single point with density of states, 2 runs (4 atoms, 500 k-points, 3,610-point k-mesh for the density of states): 19 to 20 s each on 4 vCPUs (AMD EPYC).", "Of these, the runs added for the analysis of the shells (methods run: r²SCAN) used 80 vCPU-seconds.", "Of these, the runs added for the analysis of the Fermi level (methods run: r²SCAN) used 76 vCPU-seconds.", "A calculation may also rest on runs that weren't added for it."]}}